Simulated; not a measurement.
{"formula": "ScCoPdSn", "space_group": "F-43m", "property": "optical response and colour of a metal", "method": {"name": "r²SCAN", "program": "dft", "known_error": "In our tests on 21 metals, its reflectance near 633 nm missed the measured one by 4 percentage points in the median, but by 19 to 28 in copper, TiN and AuAl₂, and in an earlier test by 38 in VN."}, "notes": ["The spectrum is that of independent particles, without local fields or spin–orbit coupling. The free electrons' damping isn't calculated, but taken as 0.1 eV. The transitions between bands are smeared by 0.1 eV, and their lifetimes, which would smooth peaks and dips, are left out.", "A reflectance is a flat surface's at normal incidence, and the colour is that of its mirror reflection in daylight. They and ε are means over polarisations. The film is free-standing and has that mean ε, and the sunlight is AM1.5G. The sphere is far smaller than the wavelength, and a value for a range is a mean over photon energy. The dip is the lowest clear local minimum from 390 to 750 nm, and its place is only rough.", "These are the figures of the magnetic order that is given, and can change much with that order. The plasma energy and colour can be far off if the moments are false. Its magnetic order, with its orbitals, has less symmetry than the structure, and so adds to any difference between polarisations. Domains, or warmth, would average that part out.", "The lowest plasmon is taken as the first energy at which ε₁ rises through zero with an ε₂ under 2, or under 5 if that zero is sharp. The strongest peak of energy loss can lie far higher. Over 8 eV ε₁ often grazes zero, so the plasmon can be many eV wide, and another zero could have counted. Its energy hasn't been tested against measurement.", "The remaining notes are on the crystal's structure and ground state.", "r²SCAN puts the magnetic metals Cr, Fe and Co too low in energy beside many of their compounds, so one that has been made can seem unstable, most of all where that element is among its competing phases.", "r²SCAN can give a metal moments that are too large, or that the real one lacks, and can choose the wrong order."], "caution": "The crystal's structure or ground state is in some doubt; see the notes after the results.", "values": {"unscreened_plasma_energy_of_free_electrons_eV": 3.05, "lowest_plasmon_eV": 13.7, "interband_onset_eV": null, "reflectance_percent": {"450 nm": 44, "550 nm": 50, "633 nm": 42, "650 nm": 42}, "permittivity_at_633_nm": {"ε1": 7.8, "ε2": 14}, "dip_in_reflectance": {"wavelength_nm": 390, "reflectance_percent": 38}, "interband_ε2": {"0.5 eV": 23, "0.75 eV": 18, "1 eV": 46, "1.25 eV": 30, "1.5 eV": 20, "2 eV": 15, "3 eV": 11, "5 eV": 10}, "colour_CIELAB": {"L*": 74, "a*": -5, "b*": 5, "C*": 7}, "sunlight_absorbed_by_an_opaque_piece_percent": 49, "daylight_through_a_10_nm_film_percent": 26, "width_of_hyperbolic_range_eV": null, "absorption_of_a_small_sphere_in_water_um2_per_um3": {"400 to 700 nm": 15, "700 to 1350 nm": 6.1}, "mean_interband_ε2_from_800_to_2500_nm": 28}, "structure": {"cell": {"a": 6.424}, "sites": [["Sc", "4a", 0, 0, 0], ["Co", "4c", 0.25, 0.25, 0.25], ["Pd", "4d", 0.75, 0.75, 0.75], ["Sn", "4b", 0.5, 0.5, 0.5]], "relaxed_in": "r²SCAN", "starting_structure": "a calculated one from the Open Quantum Materials Database"}, "ground_state": {"method": "r²SCAN", "program": "dft", "energy_above_hull_meV_per_atom": 53, "magnetic_order": "antiferromagnetic", "kind_of_order_is_decided_in_this_method": false}, "notes_on_the_results": {"notes": ["The mean ε₁ first rises through zero at 0.54 eV, but with an ε₂ of 27 that is too damped to count as a plasmon. The lowest zero that is sharp, or has little loss, is the plasmon at 13.70 eV.", "Up to 8 eV, the mean ε₂ of the transitions between bands has local peaks of 46 at 1.0 eV, 20 at 2.2 eV and 15 at 4.1 eV. It is already over 1 at 0.3 eV, the lowest energy that is looked at, so no onset is given. A clear window, in which it stays under 1 just above the plasmon, is looked for only where the plasmon lies under 5 eV.", "At 633 nm, depending on the polarisation, the reflectance runs from 42 to 44%, a contrast of 3 points by the unrounded values.", "Between 0.5 and 5 eV, a small sphere of it in water absorbs with its most prominent peak at 1.72 eV, where its cross-section for each volume is 12 μm² per μm³ and ε is 0.43 + 13i for the polarisation that absorbs most. By 5 eV that cross-section has risen further, to 49. The sphere's plasmon needs ε₁ near −3.5 and a small ε₂.", "From 1.51 eV to 1.70 eV, ε₁ is negative for one polarisation and positive for another, and that is the widest of several such stretches. But to count as hyperbolic it has to be larger in size than ε₂ in both, and no such range is 0.05 eV wide. Within that stretch it comes nearest at 1.61 eV, where ε is −2.7 + 16i along b and 2.5 + 15i along c.", "The order of its spins splits polarisations that the structure makes alike, so its contrast between polarisations and any hyperbolic range may owe something to that order, and aren't given as values.", "The remaining notes are on the crystal's structure and ground state.", "The magnetic order is undecided, since the lowest states are too close to rank with confidence.", "In its magnetic order, a distortion strains the crystal by up to 0.4%, which is averaged out in the structure that is given."]}, "run_times": {"this_property": ["r²SCAN single point with independent-particle optics (8 atoms, 1,728 k-points, 132 bands, k·p interpolation between the k-points, spin-polarised): 2.6 min on 16 vCPUs (AMD EPYC)."]}}